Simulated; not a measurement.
{"formula": "Y5RuAg4", "space_group": "P4/mmm", "property": "relaxed structure and formation energy", "method": {"name": "r²SCAN", "program": "dft", "known_error": "On alloys and other crystals with few anions or none in our tests, it missed measured formation enthalpies by 0.05 eV per atom and volumes by 1.5% on average. Its competing phases and elements may have used any of our builds. Put on one zero, their energies agreed within 0.13 meV per atom in nine of ten, but about one magnetic run in fifty ended in another state."}, "notes": ["A learned potential took the relaxation's first steps, and DFT finished it. No distortion of lower symmetry was looked for, except any that an order of spins or orbitals brings, so the crystal may be unstable against one.", "The hull is built from a list of measured and predicted phases of these elements, in the same method. Most of those were relaxed by a learned potential and then loosely by DFT, which in a few left the potential's cell as it was.", "In our tests the cohesive energies of 22 transition metals missed by 0.4 eV per atom on average, and a compound carries its elements' errors in proportion.", "The states at the Fermi level are averaged over about 0.1 eV.", "A label such as Y1 counts that element's sites, in the structure's order.", "The formation energy is relative to hcp Y (ferromagnetic in r²SCAN, unlike the real metal; the moments lower that metal by about 40 meV per Y atom), hcp Ru and fcc Ag.", "Our list of phases has no other structure of this formula, so none was compared."], "values": {"formation_energy_eV_per_atom": -0.338, "energy_above_hull_meV_per_atom": 14, "cohesive_energy_eV_per_atom": 4.18, "band_gap_eV": 0.0, "states_at_fermi_level_per_eV_per_atom": 0.62, "unenhanced_sommerfeld_coefficient_mJ_per_K2_per_mol_of_atoms": 1.47, "density_g_per_cm3": 7.08, "volume_Å3_per_atom": 22.91, "magnetic_order": "none", "dimensions_of_bonding": 3, "is_polar": false, "nearest_neighbours_Å": {"Y–Ru": 2.99, "Y–Ag": 3.11}, "neighbours": {"Y1": "8 Ag at 3.11 Å and 4 Y at 3.54 Å", "Y2": "8 Ag (4 at 3.12 and 4 at 3.13 Å) and 4 Y at 3.54 Å", "Y3": "4 Ru at 2.99 Å, 4 Ag at 3.16 Å and 5 Y (1 at 3.25 and 4 at 3.54 Å)", "Ru": "8 Y at 2.99 Å, 4 Ru at 3.54 Å and 2 Ag at 3.55 Å", "Ag1": "8 Y (4 at 3.11 and 4 at 3.13 Å) and 4 Ag at 3.54 Å", "Ag2": "8 Y (4 at 3.12 and 4 at 3.16 Å), 4 Ag at 3.54 Å and 1 Ru at 3.55 Å"}, "lowest_mixture_of_other_formulas": [{"formula": "YAg", "space_group": "Pm-3m", "share_of_atoms": 0.6, "formation_energy_eV_per_atom": -0.323, "structure_is_from": "the Materials Project"}, {"formula": "Y2RuAg", "space_group": "P4/mmm", "share_of_atoms": 0.4, "formation_energy_eV_per_atom": -0.395, "structure_is_from": "OQMD"}], "energy_above_that_mixture_meV_per_atom": 14}, "structure": {"cell": {"a": 3.541, "c": 18.273}, "sites": [["Y", "1a", 0, 0, 0], ["Y", "2g", 0, 0, 0.2037], ["Y", "2g", 0, 0, 0.411], ["Ru", "1d", 0.5, 0.5, 0.5], ["Ag", "2h", 0.5, 0.5, 0.1008], ["Ag", "2h", 0.5, 0.5, 0.3059]], "relaxed_in": "r²SCAN", "before_relaxation": {"source": "a calculated one from the Alexandria database", "space_group": "P4/mmm", "cell": {"a": 3.554, "c": 18.41}, "sites": [["Y", "1a", 0, 0, 0], ["Y", "2g", 0, 0, 0.2042], ["Y", "2g", 0, 0, 0.4105], ["Ru", "1d", 0.5, 0.5, 0.5], ["Ag", "2h", 0.5, 0.5, 0.1014], ["Ag", "2h", 0.5, 0.5, 0.3055]]}}, "notes_on_the_results": {"notes": ["No lower state came from starting with parallel or opposed spins."]}, "run_times": {"relaxation_and_ground_state": ["The learned potential PET-MAD, first guess at the structure, which DFT may not use (10 atoms): 18 s on 4 vCPUs (AMD EPYC).", "r²SCAN single point, 9 runs (10 atoms): from 9 s (162 k-points, light settings) to 26 s (144 k-points, spin-polarised, light settings) on 4 vCPUs (AMD EPYC), summing to 2.4 min.", "r²SCAN single point, 4 runs (20 atoms, spin-polarised, light settings): from 11 s (81 k-points) to 17 s (98 k-points) on 16 vCPUs, summing to 57 s.", "r²SCAN relaxation (10 atoms, 162 k-points, 4 steps): 20 s on 4 vCPUs (AMD EPYC).", "r²SCAN single point with band energies (10 atoms, 256 k-points, bands at 124 k-points): 11 s on 16 vCPUs (AMD EPYC).", "Together these used 30 vCPU-minutes."]}}